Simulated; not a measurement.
{"formula": "Y4Sb2AsS", "space_group": "P2/m", "property": "Bader charges", "method": {"name": "r²SCAN+rVV10, with Bader's analysis of the density", "program": "our DFT code", "known_error": "In our tests on over 100 crystals, our DFT code's and VASP's mean charges of an element differed by 0.01 e in the median, and by about 0.3 e at most, in perchlorates, where our DFT code's match a calculation with all the electrons."}, "notes": ["A Bader charge is not an oxidation state: in a salt it's usually smaller, and in an alloy it also counts how the atoms share the space.", "Our own script averages the atoms' charges, and gives any maximum of the density on a bond between two like atoms of a non-metal or metalloid to those atoms.", "Electrons between the atoms, as in an electride, count as an atom's unless the density has a maximum there.", "The values leave out spin–orbit coupling."], "values": {"mean_charges_e": {"Y": 1.76, "Sb": -1.76, "As": -1.92, "S": -1.59}, "mean_basin_volumes_Å3": {"Y": 16.1, "Sb": 39.6, "As": 34.2, "S": 30.1}}, "structure": {"cell": {"a": 7.234, "b": 4.183, "c": 7.29, "beta": 109.3}, "sites": [["Y", "2m", 0.244, 0, 0.7327], ["Y", "2n", 0.255, 0.5, 0.2669], ["Sb", "1a", 0, 0, 0], ["Sb", "1e", 0.5, 0.5, 0], ["As", "1f", 0, 0.5, 0.5], ["S", "1g", 0.5, 0, 0.5]], "relaxed_in": "r²SCAN+rVV10", "starting_structure": "a calculated one from the Alexandria database"}, "ground_state": {"method": "r²SCAN+rVV10", "program": "our DFT code", "energy_above_hull_meV_per_atom": 36, "magnetic_order": "none"}, "run_times": {"this_property": ["Our DFT code, r²SCAN+rVV10 single point with Bader charges (8 atoms, 420 k-points): 14 s on 16 vCPUs (AMD EPYC)."]}}